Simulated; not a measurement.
{"formula": "Bi2TaO5F", "space_group": "Pca2_1", "property": "spin–orbit splittings at the band edges", "method": {"name": "r²SCAN with spin–orbit coupling", "program": "dft", "known_error": "In our tests on 11 semiconductors with no atom heavier than tellurium, r²SCAN's split-off energies were typically 5% under the measured ones (in Carrier and Wei, arXiv:cond-mat/0403409), while its gaps are usually too narrow, and its spin splittings have had only one test against measurement (Sakano et al., arXiv:1205.3005)."}, "notes": ["The bands, and so the gap, were made self-consistent with spin–orbit coupling, with no atom moved.", "Coordinates of k are in the reciprocal axes of the conventional cell.", "The remaining notes are on the crystal's structure and ground state.", "With spin–orbit coupling a gap in r²SCAN is usually too narrow, so it needn't be nearer the real one than the gap without."], "caution": "The crystal's structure or ground state is in some doubt; see the notes after the results.", "values": {"r²SCAN_gap_without_the_coupling_eV": 3.04, "r²SCAN_gap_with_the_coupling_eV": 2.47, "valence_top_at": "near k = (0, 0.08, 0)", "conduction_bottom_at": "near k = (0, 0.08, 0)", "valence_spin_splitting_meV": 1, "valence_spin_splitting_coefficient_α_eV_Å": "under 0.05", "conduction_spin_splitting_meV": 9, "conduction_spin_splitting_coefficient_α_eV_Å": 0.15}, "structure": {"cell": {"a": 5.419, "b": 16.656, "c": 5.422}, "sites": [["Bi", "4a", 0.0014, 0.0759, 0], ["Bi", "4a", 0.0253, 0.577, 0.4605], ["Ta", "4a", 0.0077, 0.7506, 0.006], ["O", "4a", 0.0737, 0.6408, 0.0214], ["O", "4a", 0.2186, 0.7833, 0.2896], ["O", "4a", 0.2207, 0.2487, 0.2289], ["O", "4a", 0.2402, 0.5007, 0.7285], ["O", "4a", 0.2487, 0.9964, 0.7543], ["F", "4a", 0.0479, 0.1203, 0.5054]], "relaxed_in": "r²SCAN", "starting_structure": "a guess, made by putting other elements into another crystal's structure, and relaxing or resizing it with learned potentials"}, "ground_state": {"method": "r²SCAN", "program": "dft", "energy_above_hull_meV_per_atom": 0, "magnetic_order": "none"}, "notes_on_the_results": {"notes": ["Without the coupling, neither edge is a threefold level that lies clear of the other bands, so no split-off energy is given.", "Spins at the valence edge: the band's two branches lie within 1 meV of each other. Near Γ they have no splitting that is linear in k, or one with a coefficient under 0.05 eV Å. The fit gives about 0.012, which is too small to be resolved here.", "Spins at the conduction edge: the band's two branches lie 9.4 meV apart. The edge lies 0.031 Å⁻¹ from Γ, where time reversal makes them meet, and 1.7 meV lower than the band there. Near Γ they part by 2αk, with a linear coefficient α of 0.15 eV Å along [0 1 0], 0.07 along [1 0 0], and next to nothing at right angles to both. The spins mix Rashba's pattern with Dresselhaus's. Their component along any one axis makes up at most 90% of their squared length, with each direction of k weighted by its splitting squared. But the spin–orbit field that splits the branches keeps less to one axis than the spins do, since they follow it more fully along some axes than along others. The field's share, which is the largest α² over the sum of α² along α's three principal axes, is 80%, and counts as the overall share. Rashba's pattern makes up 20% of the spins' squared length, with the same weights.", "The remaining notes are on the crystal's structure and ground state.", "The ground state's band edges weren't searched for again with spin–orbit coupling, so its gap with that may be too wide.", "Without spin–orbit coupling, a wide gap in r²SCAN of an oxide of Bi is typically within about 10% of the measured edge of absorption."]}, "run_times": {"this_property": ["r²SCAN+SOC single point with band energies (36 atoms, 18 k-points, with a search for the band edges over many further k-points): 3.6 min on 16 vCPUs (AMD EPYC)."]}}